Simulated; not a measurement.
{"formula": "InVO4", "space_group": "P2/c", "property": "point defect", "of": {"defect": "Eu on In's site"}, "method": {"name": "HSE06 supercell at one k-point, with the atoms held where r²SCAN left them after a search in PBEsol, and corrected for its size", "program": "VASP 6.6.1, with our DFT code for the band gap and the permittivities, and pydefect 0.10.1 for the correction", "known_error": "Levels of a 4f shell weren't checked against measurement, but in r²SCAN Eu's lay 1.1 and 2.9 eV nearer the valence band, in two crystals, than an empirical model of spectra puts them."}, "notes": ["Charges from +2 to −2 were calculated, in a supercell of 96 atoms whose images lie 11.0 Å apart. There, at one mean-value k-point, away from Γ, VASP relaxed 17 defect structures with PBEsol, and then, with r²SCAN, the best at each charge that the defect held. A relaxation stops, often at its first step in the second functional, once it is predicted to gain under 4 meV more in the first or 8 meV in the second, and that gain is counted. One that runs out of steps may have up to 50 meV left. The size correction (after Kumagai and Oba) uses a static permittivity of 19 to 47 by axis.", "Where Eu has a partly filled d or f shell, its levels are less sure, since its structures and spins come from semilocal functionals, and a hybrid too can misplace such a shell. Spin–orbit coupling is left out, though it is strong in the f shell of Eu.", "Each charge's spin was set by Hund's rule. An electron that might trap itself beside it wasn't sought. Only the nearest neighbours are listed, so longer bonds may be left out.", "In such a compound of V, HSE06's gap may be too wide as well as too narrow, and the levels' depths err with it.", "The remaining notes are on the crystal's structure and ground state.", "A real form can lie above another if it is made at high pressure or temperature. DFT can also misrank two forms, as r²SCAN puts rutile above anatase, and hcp Co above bcc.", "The gap in r²SCAN is typically 20 to 30% too narrow, by our tests."], "caution": "Some of these results are doubtful; see the notes after them.", "structure": {"cell": {"a": 4.737, "b": 5.632, "c": 4.942, "beta": 92.15}, "sites": [["In", "2e", 0, 0.2005, 0.25], ["V", "2f", 0.5, 0.6809, 0.25], ["O", "4g", 0.2515, 0.1235, 0.611], ["O", "4g", 0.2897, 0.4032, 0.0441]], "relaxed_in": "r²SCAN", "starting_structure": "a calculated one from the Materials Project"}, "values": {"host_band_gap_eV": 3.04, "stable_charges": null, "transition_levels": [{"charges": "+1/0", "above_valence_band_eV": null, "below_conduction_band_eV": null}]}, "ground_state": {"method": "r²SCAN", "program": "our DFT code", "energy_above_hull_meV_per_atom": 57, "magnetic_order": "none"}, "notes_on_the_results": {"notes": ["VASP then ran HSE06 on three of the defect's structures and on the perfect cell, with the atoms held. Those are the states that were stable in r²SCAN or might become so, with any other spin that lay lowest in PBEsol but that neither of the two could hold, and the hybrid hasn't tested any other charge. The valence-band top is the perfect cell's highest level, moved by r²SCAN's step from its k-point to the true top, and the gap of 3.0 eV is HSE06's by our DFT code.", "A carrier is widely spread in the hybrid. In so small a cell its exchange with itself and the size correction then make its level too deep, so that isn't settled.", "As the Fermi level rises through the gap, the defect's charge seems to go from +1 to 0. (+1/0) isn't settled, and came out 0.06 eV above the valence-band top and 2.98 eV below the conduction-band bottom. No negative state was found to be stable in the gap.", "Counting from the valence-band top, the study from r²SCAN's energies, in the same gap, has (0/−1) at 2.84 eV. Not all of that study's levels are settled.", "At a charge of 0, with six unpaired electrons and 99% of the atoms' spin on one Eu, it has 6 O at 2.17 to 2.46 Å, where In had 6 O at 2.08 to 2.30 Å. At a charge of +1, with five unpaired electrons and 79% of the atoms' spin on one Eu, it has 6 O at 2.16 to 2.44 Å, where In had 6 O at 2.08 to 2.30 Å.", "In HSE06 some of the charge is in a band at a charge of −1, so that state is left out.", "At a charge of +1 a carrier has a wide orbital, which in so small a cell gains up to 0.12 eV too much by exchange with itself, so it may be bound that much less.", "The remaining notes are on the crystal's structure and ground state.", "The crystal lies 57 meV per atom above another structure of this formula, a measured one (COD 2106117) in space group Cmcm."]}, "run_times": {"this_property": ["Our DFT code, r²SCAN single point (12 atoms, 72 k-points): 10 s on 4 vCPUs (AMD EPYC).", "Our DFT code, HSE06 single point with band energies (12 atoms, 72 k-points, bands at 2 k-points): 41 s on 16 vCPUs (AMD EPYC).", "Our DFT code, r²SCAN single point with band energies (12 atoms, 160 k-points, bands at 4 k-points): 9 s on 4 vCPUs (AMD EPYC).", "Our DFT code, r²SCAN DFPT Γ-point phonons, permittivity and Born charges with their ground state (12 atoms, 108 k-points, further k-points of its own for the field's response): 29 s on 16 vCPUs (AMD EPYC).", "pydefect, finite-size charge corrections, 21 runs: 1 to 3 s each on 4 vCPUs, summing to 48 s.", "Its runs, timed or not, include those on the perfect crystal, and the semilocal search for the defect's structures."]}}